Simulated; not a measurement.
{"formula": "Y2CrAgC", "space_group": "P4/mmm", "property": "electric field gradients and quadrupole couplings", "method": {"name": "r²SCAN", "program": "dft", "known_error": "In our tests on 74 crystals, none a known magnet or with a U, 83 quadrupole couplings lay typically 10% from the measured ones, but small ones can be far off, and in four salts with nearly degenerate d orbitals Fe's Mössbauer splittings were mostly 1.6 to 3 times too large."}, "notes": ["The gradients are for atoms at rest. Vzz is the tensor's principal value of largest size. A coupling is the size of eQVzz/h, for the isotope's tabulated quadrupole moment Q (Stone, IAEA, INDC(NDS)-0833, 2021).", "The gradients are those of the magnetic state, whose order, uneven filling of the orbitals or slight distortion can give a site a gradient or an asymmetry that the structure's symmetry forbids. Where it makes a site's atoms differ, the largest is given. An NQR line leaves out the hyperfine field of that order, which would split it.", "The remaining notes are on the crystal's structure and ground state.", "r²SCAN puts the magnetic metals Cr, Fe and Co too low in energy beside many of their compounds, so one that has been made can seem unstable, most of all where that element is among its competing phases.", "r²SCAN can give a metal moments that are too large, or that the real one lacks, and can choose the wrong order."], "caution": "Some of these results are doubtful; see the notes after them.", "values": {"sites": {"Y": {"Vzz_1e21_V_per_m2": -14.8, "asymmetry": 0.26}, "Cr": {"Vzz_1e21_V_per_m2": -16.4, "asymmetry": 0.0, "Vzz_axis": "along c (towards a neighbouring C)", "isotope": "53Cr", "quadrupole_coupling_size_MHz": 59.6, "highest_NQR_line_MHz": 29.8}, "Ag": {"Vzz_1e21_V_per_m2": 5.59, "asymmetry": 0.0}, "C": {"Vzz_1e21_V_per_m2": -2.75, "asymmetry": 0.0}}}, "structure": {"cell": {"a": 5.022, "c": 3.891}, "sites": [["Y", "2e", 0, 0.5, 0.5], ["Cr", "1a", 0, 0, 0], ["Ag", "1c", 0.5, 0.5, 0], ["C", "1b", 0, 0, 0.5]], "relaxed_in": "r²SCAN", "starting_structure": "a calculated one from the Alexandria database"}, "ground_state": {"method": "r²SCAN", "program": "dft", "energy_above_hull_meV_per_atom": 14, "magnetic_order": "ferromagnetic"}, "notes_on_the_results": {"notes": ["By Löwdin's projections, Cr's d orbitals hold 4.89 electrons, and dxy + dx²−y² − (dxz + dyz)/2 − dz² is +0.06, with z along the axis of Vzz. These counts move charge from anions to cations, so they compare only between sites with like neighbours, and to about 0.03 electron. A positive imbalance makes Vzz more positive, but uneven p orbitals, which aren't counted, often outweigh it.", "At Y, Ag and C, a coarser mesh of k-points may change the gradient by up to a quarter, or by 0.04 × 10²¹ V/m² where it is small."]}, "run_times": {"this_property": ["r²SCAN single point with electric field gradients (5 atoms, 3,840 k-points, spin-polarised): 41 s on 16 vCPUs (AMD EPYC).", "r²SCAN single point with electric field gradients (5 atoms, 1,782 k-points, spin-polarised): 64 s on 4 vCPUs (AMD EPYC).", "r²SCAN single point (5 atoms, 882 k-points, spin-polarised): 46 s on 4 vCPUs (AMD EPYC).", "Together these used 18 vCPU-minutes."]}}